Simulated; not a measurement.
{"material": "Pnma Co₂Si(001) on P-3m1 HfS₂(0001)", "family": "metals on semiconductors and insulators", "design": {"substrate": "HfS2", "film": "Co2Si", "fit": 1}, "method": "One abrupt interface between two stoichiometric slabs in vacuum, at 0 K, with the film strained to the substrate. Indices are on the axes of each space group's standard setting. Each crystal was relaxed beforehand in r²SCAN+rVV10 in VASP. The learned potential PET-MAD ranked its faces and endings, and with D3 chose the arrangement, and but for magnetic metals and some other magnets set the film's thinning and inner displacements and each slab's far face, which DFT holds as they are. r²SCAN+rVV10 in our DFT code (PAW, 480 eV, dipole correction) relaxed up to 6 Å on each side of the interface, and the same atoms of each slab alone, for up to three pairs of endings. The values are those of the pair with the highest work of separation less the cost of its two cuts, which is the potential's less what the bare slabs gain in DFT. Band edges are those of the unstrained bulk crystals in HSE06, plus any spin–orbit shift from r²SCAN in VASP, lined up by the atoms' potentials in each slab's middle, and followed to the interface along any field there.", "check_against_measurements": {"summary": "The barriers were compared with published measurements on 249 pairs, whatever face was measured and with a pair's two barriers related by its measured gap, and were 0.45 eV off for electrons and 0.53 for holes (root mean square), with the largest misses on wide gaps. Their differences between two substrates under one metal beat predicting none, though for electrons only narrowly without the gaps of over 5 eV, but those between two metals on one substrate didn't: they were 0.44 eV off against 0.38, though 70% of those measured at 0.2 eV or more had the right sign. The works were compared with those of 62 pairs, mostly from liquid drops on ceramics or glass and then raised by 28% (the median by which the solid metals' calculated surface energies exceed their liquids' measured surface tensions), and were 0.76 J/m² too high on average, most of all on nitrides, SiC and diamond, and their differences were worse than predicting none (1.04 against 0.54 J/m²). The dipole is unchecked. Where two metals' barriers were calculated to differ by 0.65 eV or more, the measured difference was typically a third of that, so a ranking of metals is the calculation's, and may not hold in real contacts. The 25 electron barriers that were calculated at 0.6 eV or less, with 1.5 eV or more for holes, were 0.5 eV too low on average. About a fifth of the library was added after this comparison: most of its magnets, ordered alloys and semimetals, every crystal of over 24 atoms, and those with Pr, Nd or a noble gas. Eleven electron barriers with those metals, seven of them Cr's, were then 0.77 eV off, or 0.43 without Cr on BN, which was 2.2 eV too low. Three more were stopped unfinished.", "properties": {"electron barrier": {"bar": "missed, with an error in a change of substrate of 0.63 eV, against a bar of 0.40 and 1.31 for predicting no change", "least_change_taken_as_resolved": "0.65 eV"}, "hole barrier": {"bar": "missed, with an error in a change of substrate of 0.80 eV, against a bar of 0.40 and 1.71 for predicting no change", "least_change_taken_as_resolved": "0.8 eV"}}, "failed": {"a barrier's change between two metals on one substrate": "an error of 0.44 eV, against a bar of 0.40 and 0.38 for predicting no change", "work of separation": "an error in a change of 1.04 J/m², against a bar of 0.45 and 0.54 for predicting no change"}}, "known_limit": "Against measurements of liquid metals on crystals with a gap, this method's works of separation did worse than predicting no change. They are those of ideal, clean faces, and can be many times the measured ones, above all on diamond, SiC and nitrides.", "warnings": ["Co₂Si is taken to have no magnetic order, and so has no spin here, whether or not r²SCAN would give it a moment.", "Nothing tests how far the two crystals would react in time, or whether this interface could be grown. Other faces, endings or oxygen contents can give very different values."], "caution": "Some of these results are doubtful; see the notes after them.", "substrate": {"formula": "HfS2", "space_group": "P-3m1", "lattice_lengths_A": [3.63, 3.63, 5.885], "face": "(0001)", "cells_in_the_ending": 1, "outer_planes_before_relaxing": "S, Hf at 1.4 Å, S at 2.9 Å", "on_the_relaxed_bare_face": "each element's outermost atom lies at a depth of 0.0 Å for S and 1.4 Å for Hf", "hse06_gap_eV": 1.85, "r2scan_rvv10_gap_without_spin_orbit_coupling_eV": 1.33, "spin_orbit_coupling_included": true, "bare_ionisation_energy_eV": 6.81, "bare_electron_affinity_eV": 4.96}, "film": {"formula": "Co2Si", "space_group": "Pnma", "lattice_lengths_A": [4.798, 3.659, 6.982], "face": "(001)", "cells_in_the_ending": 1, "outer_planes_before_relaxing": "CoSi, Co at 1.1 Å, Co at 1.5 Å, CoSi at 2.4 Å", "on_the_relaxed_bare_face": "each element's outermost atom lies at a depth of 0.0 Å for Co and 0.2 Å for Si", "note": "The lattice lengths are the unstrained crystal's, and the bare levels the strained film's.", "bare_work_function_eV": 4.77}, "fit": "4 cells of Co₂Si(001) on 6 of HfS₂(0001), with [010] along [11-20], in 68.5 Å² and 168 atoms; the film is strained by −0.8% and −1.7% in the plane and +1.1% along its normal", "values": {"electron_barrier_eV": 0.24, "hole_barrier_eV": 1.61, "work_of_separation_J_per_m2": 0.88, "shortest_distance_across_A": 2.19, "interface_dipole_eV": -0.44}, "standard_errors": {"electron_barrier_eV": 0.2, "hole_barrier_eV": 0.2, "interface_dipole_eV": 0.2}, "definitions": {"electron_barrier_eV": "The substrate's conduction edge less the Fermi level.", "hole_barrier_eV": "The Fermi level less the substrate's valence edge.", "work_of_separation_J_per_m2": "The energy to part the interface into two relaxed slabs, with the film still strained.", "shortest_distance_across_A": "The shortest distance between an atom of the substrate and one of the film.", "interface_dipole_eV": "How far joining raises the film's levels against the substrate's, from where a common vacuum level puts them.", "standard_errors": "Rough allowances for tied endings, a field in a slab, charge in r²SCAN's bands or a semimetal's gap on the k-mesh. They aren't statistical, and leave out the method's own error."}, "search": ["the learned potential PET-MAD, with D3's dispersion, relaxed 32 placings, and has a work of separation of 1.19 J/m² for this one", "HfS₂ ends, before relaxing and in one cell of its face, in S, Hf at 1.4 Å, S at 2.9 Å", "Co₂Si ends, before relaxing and in one cell of its face, in CoSi, Co at 1.1 Å, Co at 1.5 Å, CoSi at 2.4 Å"], "other_endings": [], "bonding": "shortest distance across 2.19 Å (Co–S, the film's atom first); contacts within 1.17 times their covalent radii and 0.7 Å of both atoms' shortest: Co–S 8.8 per nm² at 2.19–2.23 Å, Si–S 1.5 per nm² at 2.33 Å, Co–Hf 2.9 per nm² at 2.84 Å, Si–Hf 1.5 per nm² at 3.29 Å", "structure": {"cell_A": [[3.63, 0.0, 0.0], [0.0, 18.861, 0.0], [0.0, 0.0, 50.4]], "symbols": "S Hf S S Hf S S Hf S S Hf S S Hf S S Hf S S Hf S S Hf S S Hf S S Hf S S Hf S S Hf S S Hf S S Hf S S Hf S S Hf S S Hf S S Hf S S Hf S S Hf S S Hf S S Hf S S Hf S S Hf S Co Si Co Co Si Co Co Si Co Co Si Co Co Si Co Co Si Co Co Si Co Co Si Co Co Si Co Co Si Co Co Si Co Co Si Co Co Si Co Co Si Co Co Si Co Co Si Co Co Si Co Co Si Co Co Si Co Co Si Co Co Si Co Co Si Co Co Si Co Co Si Co Co Si Co Co Si Co Co Si Co Co Si Co Co Si Co Co Si Co Co Si Co Co Si Co", "substrate_atoms": 72, "positions_from_the_learned_potential_A": [[1.81, 1.04, 7.51], [3.62, 18.85, 8.95], [3.63, 2.09, 10.38], [1.81, 1.05, 13.39], [0.0, 0.0, 14.83], [-0.0, 2.1, 16.26], [1.81, 1.05, 19.28], [0.0, 0.0, 20.71], [-0.0, 2.1, 22.15], [1.83, 1.16, 25.43], [0.02, 18.75, 26.54], [0.02, 1.65, 28.47], [3.63, 4.18, 7.51], [1.81, 3.13, 8.95], [1.81, 5.23, 10.38], [3.63, 4.19, 13.39], [1.81, 3.14, 14.83], [1.81, 5.24, 16.26], [3.63, 4.19, 19.28], [1.81, 3.14, 20.71], [1.81, 5.24, 22.15], [0.02, 3.94, 25.61], [1.84, 3.1, 27.19], [1.84, 5.55, 28.02], [1.81, 7.33, 7.51], [3.62, 6.27, 8.95], [3.63, 8.38, 10.38], [1.81, 7.33, 13.39], [-0.0, 6.29, 14.83], [-0.0, 8.38, 16.26], [1.81, 7.33, 19.28], [-0.0, 6.29, 20.71], [-0.0, 8.38, 22.15], [1.83, 7.25, 24.89], [0.02, 6.32, 26.36], [0.01, 8.45, 27.68], [3.63, 10.47, 7.51], [1.81, 9.42, 8.95], [1.81, 11.52, 10.38], [3.63, 10.48, 13.39], [1.81, 9.43, 14.83], [1.81, 11.53, 16.26], [3.63, 10.48, 19.28], [1.81, 9.43, 20.71], [1.81, 11.53, 22.15], [0.02, 10.59, 24.91], [1.83, 9.42, 26.22], [1.83, 11.38, 27.92], [1.81, 13.61, 7.51], [3.62, 12.56, 8.95], [3.63, 14.66, 10.38], [1.81, 13.62, 13.39], [-0.0, 12.57, 14.83], [-0.0, 14.67, 16.26], [1.81, 13.62, 19.28], [-0.0, 12.57, 20.71], [-0.0, 14.67, 22.15], [1.83, 13.6, 25.14], [0.01, 12.53, 26.53], [0.02, 14.62, 28.19], [3.63, 16.76, 7.51], [1.81, 15.7, 8.95], [1.81, 17.81, 10.38], [3.63, 16.77, 13.39], [1.81, 15.72, 14.83], [1.81, 17.81, 16.26], [3.63, 16.77, 19.28], [1.81, 15.72, 20.71], [1.81, 17.81, 22.15], [0.02, 16.7, 25.16], [1.84, 15.63, 26.58], [1.83, 17.67, 28.03], [0.02, 8.2, 42.89], [0.02, 5.9, 42.73], [1.83, 9.39, 41.94], [1.83, 7.01, 41.6], [0.02, 8.1, 40.68], [0.02, 5.68, 40.41], [1.83, 8.78, 39.56], [1.83, 6.33, 39.27], [0.02, 7.41, 38.45], [0.02, 5.06, 38.03], [1.83, 8.66, 37.25], [1.83, 6.41, 36.96], [0.02, 8.04, 36.05], [0.02, 5.78, 35.76], [1.83, 9.39, 34.98], [1.83, 7.03, 34.57], [0.02, 8.12, 33.75], [0.02, 5.66, 33.48], [1.83, 8.77, 32.61], [1.83, 6.34, 32.35], [0.02, 7.43, 31.44], [0.01, 5.08, 31.12], [1.83, 8.56, 30.33], [1.82, 6.28, 30.08], [0.02, 3.48, 42.89], [0.02, 1.18, 42.73], [1.83, 4.68, 41.94], [1.83, 2.29, 41.6], [0.02, 3.38, 40.68], [0.02, 0.97, 40.41], [1.83, 4.07, 39.56], [1.83, 1.62, 39.27], [0.02, 2.7, 38.45], [0.02, 0.34, 38.03], [1.83, 3.95, 37.25], [1.83, 1.69, 36.96], [0.02, 3.33, 36.05], [0.02, 1.07, 35.76], [1.83, 4.67, 34.99], [1.83, 2.3, 34.53], [0.02, 3.39, 33.74], [0.01, 0.95, 33.42], [1.83, 4.05, 32.62], [1.83, 1.6, 32.19], [0.01, 2.73, 31.42], [0.02, 0.39, 30.97], [1.83, 3.94, 30.37], [1.83, 1.82, 29.74], [0.02, 17.63, 42.89], [0.02, 15.33, 42.73], [1.83, 18.82, 41.94], [1.83, 16.44, 41.6], [0.02, 17.53, 40.68], [0.02, 15.11, 40.41], [1.83, 18.21, 39.56], [1.83, 15.76, 39.27], [0.02, 16.84, 38.45], [0.02, 14.49, 38.03], [1.83, 18.09, 37.25], [1.83, 15.84, 36.96], [0.02, 17.47, 36.05], [0.02, 15.21, 35.76], [1.83, 18.81, 34.96], [1.83, 16.46, 34.51], [0.02, 17.55, 33.7], [0.02, 15.15, 33.4], [1.83, 18.18, 32.54], [1.83, 15.72, 32.05], [0.01, 16.85, 31.28], [0.02, 14.46, 31.06], [1.83, 18.03, 30.3], [1.83, 15.2, 29.44], [0.02, 12.91, 42.89], [0.02, 10.61, 42.73], [1.83, 14.11, 41.94], [1.83, 11.72, 41.6], [0.02, 12.81, 40.68], [0.02, 10.4, 40.41], [1.83, 13.5, 39.56], [1.83, 11.05, 39.27], [0.02, 12.13, 38.45], [0.02, 9.77, 38.03], [1.83, 13.38, 37.25], [1.83, 11.12, 36.96], [0.02, 12.76, 36.05], [0.02, 10.5, 35.76], [1.83, 14.12, 34.97], [1.83, 11.76, 34.56], [0.02, 12.87, 33.75], [0.02, 10.38, 33.47], [1.83, 13.5, 32.61], [1.83, 11.04, 32.35], [0.02, 12.11, 31.45], [0.02, 9.76, 31.08], [1.83, 13.16, 30.42], [1.83, 10.95, 30.05]], "relaxed_positions_A": [[1.81, 1.04, 7.51], [3.62, 18.85, 8.95], [3.63, 2.09, 10.38], [1.81, 1.05, 13.39], [0.0, 0.0, 14.83], [0.0, 2.1, 16.26], [1.81, 1.05, 19.28], [0.0, 0.0, 20.71], [0.0, 2.1, 22.15], [1.83, 1.16, 25.45], [0.02, 18.75, 26.59], [0.02, 1.65, 28.53], [3.63, 4.18, 7.51], [1.81, 3.13, 8.95], [1.81, 5.23, 10.38], [3.63, 4.19, 13.39], [1.81, 3.14, 14.83], [1.81, 5.24, 16.26], [3.63, 4.19, 19.28], [1.81, 3.14, 20.71], [1.81, 5.24, 22.15], [0.02, 3.93, 25.61], [1.83, 3.11, 27.21], [1.83, 5.55, 28.04], [1.81, 7.33, 7.51], [3.62, 6.27, 8.95], [3.63, 8.38, 10.38], [1.81, 7.33, 13.39], [0.0, 6.29, 14.83], [0.0, 8.38, 16.26], [1.81, 7.33, 19.28], [0.0, 6.29, 20.71], [0.0, 8.38, 22.15], [1.83, 7.24, 24.89], [0.02, 6.3, 26.38], [0.02, 8.43, 27.68], [3.63, 10.47, 7.51], [1.81, 9.42, 8.95], [1.81, 11.52, 10.38], [3.63, 10.48, 13.39], [1.81, 9.43, 14.83], [1.81, 11.53, 16.26], [3.63, 10.48, 19.28], [1.81, 9.43, 20.71], [1.81, 11.53, 22.15], [0.02, 10.57, 24.9], [1.83, 9.42, 26.22], [1.83, 11.37, 27.89], [1.81, 13.61, 7.51], [3.62, 12.56, 8.95], [3.63, 14.66, 10.38], [1.81, 13.62, 13.39], [0.0, 12.57, 14.83], [0.0, 14.67, 16.26], [1.81, 13.62, 19.28], [0.0, 12.57, 20.71], [0.0, 14.67, 22.15], [1.83, 13.61, 25.15], [0.02, 12.5, 26.53], [0.02, 14.61, 28.19], [3.63, 16.76, 7.51], [1.81, 15.7, 8.95], [1.81, 17.81, 10.38], [3.63, 16.77, 13.39], [1.81, 15.72, 14.83], [1.81, 17.81, 16.26], [3.63, 16.77, 19.28], [1.81, 15.72, 20.71], [1.81, 17.81, 22.15], [0.02, 16.71, 25.17], [1.83, 15.63, 26.59], [1.83, 17.67, 28.05], [0.02, 8.2, 42.95], [0.01, 5.9, 42.79], [1.83, 9.4, 42.0], [1.83, 7.02, 41.66], [0.02, 8.1, 40.74], [0.01, 5.69, 40.47], [1.83, 8.79, 39.62], [1.83, 6.34, 39.33], [0.01, 7.42, 38.51], [0.02, 5.06, 38.09], [1.83, 8.67, 37.3], [1.83, 6.41, 37.02], [0.02, 8.05, 36.11], [0.02, 5.79, 35.82], [1.83, 9.39, 35.03], [1.83, 7.02, 34.62], [0.02, 8.13, 33.79], [0.02, 5.67, 33.53], [1.83, 8.76, 32.65], [1.83, 6.33, 32.36], [0.02, 7.44, 31.47], [0.01, 5.07, 31.18], [1.83, 8.59, 30.34], [1.83, 6.32, 30.09], [0.02, 3.49, 42.95], [0.01, 1.19, 42.79], [1.83, 4.68, 42.0], [1.83, 2.3, 41.66], [0.02, 3.39, 40.74], [0.01, 0.97, 40.47], [1.83, 4.07, 39.62], [1.83, 1.62, 39.33], [0.01, 2.7, 38.51], [0.02, 0.35, 38.09], [1.83, 3.96, 37.3], [1.83, 1.7, 37.02], [0.02, 3.33, 36.11], [0.02, 1.07, 35.82], [1.83, 4.66, 35.03], [1.83, 2.29, 34.58], [0.02, 3.39, 33.79], [0.02, 0.98, 33.46], [1.83, 4.03, 32.65], [1.83, 1.6, 32.19], [0.02, 2.75, 31.44], [0.02, 0.39, 30.96], [1.83, 3.98, 30.38], [1.83, 1.86, 29.76], [0.02, 17.63, 42.95], [0.01, 15.34, 42.79], [1.83, 18.83, 42.0], [1.83, 16.45, 41.66], [0.02, 17.53, 40.74], [0.01, 15.12, 40.47], [1.83, 18.22, 39.62], [1.83, 15.77, 39.33], [0.01, 16.85, 38.51], [0.02, 14.49, 38.09], [1.83, 18.1, 37.3], [1.83, 15.84, 37.02], [0.02, 17.48, 36.11], [0.02, 15.22, 35.82], [1.83, 18.81, 35.0], [1.83, 16.46, 34.56], [0.02, 17.56, 33.75], [0.02, 15.17, 33.42], [1.83, 18.22, 32.6], [1.83, 15.69, 31.98], [0.02, 16.9, 31.38], [0.02, 14.47, 31.05], [1.83, 18.02, 30.36], [1.83, 15.12, 29.38], [0.02, 12.92, 42.95], [0.01, 10.62, 42.79], [1.83, 14.11, 42.0], [1.83, 11.73, 41.66], [0.02, 12.82, 40.74], [0.01, 10.4, 40.47], [1.83, 13.5, 39.62], [1.83, 11.05, 39.33], [0.01, 12.13, 38.51], [0.02, 9.78, 38.09], [1.83, 13.39, 37.3], [1.83, 11.13, 37.02], [0.02, 12.76, 36.11], [0.02, 10.5, 35.82], [1.83, 14.12, 35.0], [1.83, 11.75, 34.6], [0.02, 12.88, 33.79], [0.02, 10.4, 33.51], [1.83, 13.5, 32.63], [1.83, 11.03, 32.33], [0.02, 12.14, 31.47], [0.02, 9.75, 31.16], [1.83, 13.15, 30.41], [1.83, 10.95, 30.04]], "largest_force_eV_per_A": 0.067}, "notes_on_the_results": {"warnings": ["The Fermi level has reached r²SCAN's own conduction band, whose carriers hold it back, so the barriers are less sure. The edges are read just behind the relaxed atoms.", "Co₂Si relaxed to a volume 6% under that of the measured structure from which it started."]}, "run_times": ["structure search with the learned potential PET-MAD and D3 (168 atoms): 274 s on 16 vCPUs (AMD EPYC).", "r²SCAN+rVV10 potentials and edges of a bulk crystal in our DFT code (3 atoms): 5 s on 16 vCPUs (AMD EPYC).", "HSE06 band edges of a bulk crystal in our DFT code (3 atoms): 8 s on 16 vCPUs (AMD EPYC).", "r²SCAN+rVV10 relaxation of a slab in our DFT code, 3 runs (72 to 168 atoms): 40 to 2,245 s each on 16 vCPUs (AMD EPYC, Intel Xeon).", "r²SCAN+rVV10 single point of a slab in our DFT code (168 atoms): 980 s on 60 vCPUs (Intel Xeon).", "r²SCAN+rVV10 single point of a slab in our DFT code, 2 runs (72 to 96 atoms): 56 to 260 s each on 16 vCPUs (AMD EPYC, Intel Xeon)."]}